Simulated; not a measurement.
{"material": "amorphous SiO₂/largely crystalline HfO₂ with an oxide layer of 75% Sn and 25% Mg", "family": "dipole layers between amorphous silica and largely crystalline hafnia", "design": {"dopant": "Sn", "codopant": "Mg", "share": 25}, "added_cations_1e14_per_cm2": {"Mg": 1.81, "Sn": 5.44}, "method": "Learned potentials made this structure. NEP89 quenched the two films, and PET-MAD relaxed them, and then, with every mass set to 25 u, melted the middle of the stack at 5000 K, held it at 3200 K for 4.5 ps, cooled it to 1400 K in 9 ps and then to 100 K, and relaxed it. r²SCAN at 500 eV (PAW, Γ point, dipole correction) then relaxed it for up to 12 steps, towards 0.12 eV/Å. Atoms tagged 0 stayed where the potentials put them, and those tagged 2 moved as one body. The undoped stacks' and crystalline oxides' values were calculated beforehand in the DFT code, with the same PAW files. A threshold shift is the vacuum step of a blank, which is the same stack with a layer of HfO₂, less this stack's.", "check_against_measurements": "This method missed its check: for six elements, differences between mean shifts were 0.32 V off, where 0.25 was allowed and predicting no change gives 0.44. That supports a large change's direction, and not its size. The other quantities are unchecked. No measured shift was compared for Sn.", "limits": "There is no silicon channel, gate metal or fixed charge, and the layer was put at the interface by hand. The potentials have no explicit long-range electrostatics. PET-MAD's energies favour large dipoles more than r²SCAN's do, so it probably exaggerates differences between layers. The slab's free faces can set its gap. The melt's height is fixed by an assumed volume for each oxide, which the added thickness mostly repeats.", "note": "This is one small glass. Its step scatters from glass to glass by 0.6 to 1.2 V, depending on the layer, so only the mean of many is a prediction. A state's shares are as the DFT code divides it among the atoms, and another division would give other shares.", "zero_of_the_shifts": "The blank only adds HfO₂ to HfO₂, which should shift nothing, yet its vacuum step lies 0.26 ± 0.05 V from that of the stack with no layer, for an unknown cause. So the zero of these shifts is unsure by about that much, and those from the blank were mostly more negative than the measured ones. This layer's mean shift is negative from the blank and positive from the stack with no layer, so the calculation doesn't show which way it moves a threshold.", "threshold_shift_of_all_cells_V": {"mean": -0.098, "standard_error": 0.077, "cells": 116, "mean_from_the_stack_with_no_layer": 0.179}, "r2SCAN": {"vacuum_step_hafnia_less_silica_eV": -2.139, "slab_gap_eV": 3.234, "highest_filled_state_shares": {"Si": 0.0, "O": 0.95, "Hf": 0.04, "Sn": 0.01, "Mg": 0.0}, "lowest_empty_state_shares": {"Si": 0.03, "O": 0.6, "Hf": 0.03, "Sn": 0.33, "Mg": 0.01}, "threshold_shift_V": 0.445, "largest_force_left_eV_per_angstrom": 0.07, "dopants": {"Mg": {"effective_coordination_number": 4.39, "oxygen_bond_angstrom": 2.024, "share_of_its_oxygens_on_Si": 0.3, "share_of_its_oxygens_on_Hf": 0.8}, "Sn": {"effective_coordination_number": 5.14, "oxygen_bond_angstrom": 2.033, "share_of_its_oxygens_on_Si": 0.45, "share_of_its_oxygens_on_Hf": 0.36}}, "Si_O_Si_bridges": 41, "oxygens_on_one_Si": 14, "O_O_bonds": 0}, "structure_from_the_learned_potentials": {"cell_angstrom": [10.5, 10.5, 29.0], "elements": "Si O O O O O Si O O O O O Si Si O Si O O O Si O O O Si O Si Si Si O O Si Si O Si Si Si O O O Si Si O Si O O Si O O O O O Si O Si O O O O Si O Si O Si O O O O O O O O O O O O O O O Hf Hf O O O O O Hf Hf Hf Hf O O O O O O O Hf O Hf Hf O Hf O Hf Hf O O O O O Hf O O O O O O Hf O O O Hf O O Hf Hf O Hf O O Hf O Hf Hf O Hf O O O O O O Hf Hf Sn O Sn O O Mg Sn O Sn O O O O O O Sn O O Sn Mg O O", "tags": "1101111100111111100001001000011101100010000010000010101010100010111001111112221212212121112122112122222122211121121221121211111222122122111222111111111111111111111111", "positions_angstrom": [[0.354, 3.132, 14.102], [3.667, 5.789, 13.265], [5.498, 1.942, 7.766], [5.515, 7.949, 11.944], [6.88, 0.355, 13.802], [3.241, 6.789, 10.581], [2.212, 6.39, 9.382], [9.09, 9.283, 15.52], [8.62, 5.064, 6.667], [3.021, 6.167, 7.973], [3.547, 0.683, 12.581], [8.878, 3.577, 10.968], [5.679, 9.04, 10.77], [7.142, 0.818, 12.278], [1.814, 3.659, 14.578], [5.657, 3.623, 15.403], [6.288, 2.13, 11.867], [2.45, 4.68, 5.764], [6.457, 4.384, 7.996], [3.416, 8.642, 6.228], [3.221, 0.674, 7.406], [8.156, 5.674, 9.34], [1.993, 8.897, 7.024], [6.089, 3.212, 6.944], [4.441, 2.551, 15.624], [8.752, 9.887, 7.289], [2.376, 6.126, 6.458], [6.188, 8.374, 7.779], [5.011, 3.895, 5.941], [3.596, 1.614, 9.865], [9.98, 5.82, 13.189], [3.322, 0.434, 10.943], [9.232, 0.253, 5.989], [8.152, 5.016, 10.838], [9.703, 2.293, 11.467], [0.744, 7.982, 7.55], [3.233, 3.182, 7.759], [9.786, 8.64, 7.461], [1.05, 7.494, 9.076], [7.53, 5.58, 7.783], [8.826, 3.444, 6.568], [0.48, 1.343, 7.607], [0.002, 1.269, 6.047], [3.533, 9.895, 5.197], [1.628, 4.964, 10.012], [3.462, 3.5, 6.16], [7.404, 2.807, 6.096], [4.726, 8.61, 7.161], [8.807, 0.345, 8.608], [3.287, 2.171, 5.253], [4.228, 3.694, 11.681], [3.953, 1.818, 8.308], [1.101, 0.23, 14.008], [2.821, 0.724, 5.8], [10.109, 2.211, 15.238], [9.991, 2.781, 5.64], [6.765, 10.15, 11.235], [9.069, 2.975, 8.11], [5.759, 3.622, 12.212], [6.768, 6.92, 7.36], [9.789, 1.638, 8.667], [0.836, 6.633, 6.62], [2.156, 10.27, 12.881], [7.237, 9.408, 7.115], [4.257, 9.732, 10.423], [10.415, 1.765, 10.13], [0.371, 2.632, 12.559], [3.229, 7.18, 5.547], [1.272, 0.677, 5.286], [9.046, 5.935, 11.882], [5.967, 3.812, 13.819], [6.209, 8.413, 9.384], [3.799, 5.485, 20.032], [8.758, 5.613, 20.076], [9.788, 7.05, 14.184], [10.046, 5.48, 23.754], [1.989, 5.486, 23.793], [7.557, 3.737, 21.985], [4.656, 3.632, 19.549], [0.841, 0.23, 23.373], [9.291, 0.382, 17.934], [10.083, 3.729, 21.796], [1.99, 8.979, 23.793], [5.212, 5.083, 15.993], [4.791, 5.492, 23.734], [10.255, 0.452, 19.702], [3.421, 8.984, 22.258], [10.182, 3.575, 19.692], [2.279, 9.067, 17.934], [3.635, 9.016, 20.127], [4.792, 1.991, 23.736], [0.891, 2.069, 19.465], [10.083, 7.231, 21.797], [4.832, 7.236, 21.776], [0.896, 8.789, 16.429], [8.569, 5.714, 16.482], [8.674, 5.487, 22.281], [6.989, 0.296, 16.875], [8.674, 1.987, 22.28], [0.841, 7.232, 23.375], [7.559, 7.239, 21.985], [6.082, 0.24, 23.368], [4.791, 8.989, 23.732], [0.168, 0.182, 15.765], [0.843, 3.731, 23.375], [2.303, 0.232, 21.975], [4.831, 3.735, 21.78], [6.917, 0.562, 19.375], [6.94, 8.211, 16.842], [3.463, 7.14, 15.313], [6.084, 3.738, 23.368], [8.838, 2.027, 20.18], [8.96, 9.06, 20.134], [7.231, 5.489, 23.798], [3.83, 10.468, 17.941], [2.306, 3.735, 21.978], [10.046, 8.988, 23.752], [3.43, 1.9, 17.165], [5.226, 2.019, 18.208], [1.993, 1.981, 23.792], [1.023, 5.843, 16.334], [6.084, 7.239, 23.365], [3.967, 7.725, 17.784], [6.029, 6.287, 18.367], [4.752, 7.342, 19.638], [7.756, 9.353, 18.406], [2.58, 8.751, 13.238], [3.422, 1.984, 22.261], [7.234, 1.991, 23.803], [7.555, 0.241, 21.986], [7.806, 5.374, 18.356], [7.231, 8.99, 23.798], [3.422, 5.486, 22.26], [4.949, 0.19, 19.623], [2.303, 7.234, 21.973], [8.673, 8.99, 22.279], [0.966, 9.399, 19.426], [5.689, 8.227, 14.728], [9.73, 4.402, 14.071], [4.83, 0.237, 21.779], [10.051, 1.981, 23.749], [10.082, 0.228, 21.794], [10.492, 7.324, 19.682], [7.363, 2.035, 18.068], [2.211, 5.646, 14.743], [1.778, 10.408, 11.255], [7.117, 9.608, 15.287], [1.119, 5.72, 12.906], [1.712, 0.744, 16.883], [8.883, 3.842, 15.897], [9.931, 7.273, 16.163], [9.243, 7.584, 18.1], [2.855, 5.082, 11.575], [8.978, 3.538, 17.977], [3.831, 1.912, 20.218], [6.642, 3.807, 19.085], [7.026, 3.131, 16.191], [6.655, 4.763, 11.44], [0.668, 5.283, 19.526], [4.235, 7.75, 13.407], [8.721, 1.194, 12.124], [6.132, 8.792, 19.499], [5.295, 7.031, 16.436], [2.15, 5.427, 18.273], [3.166, 3.695, 18.069], [1.699, 7.27, 18.652]]}, "structure_after_r2SCAN": {"cell_angstrom": [10.5, 10.5, 29.0], "elements": "Si O O O O O Si O O O O O Si Si O Si O O O Si O O O Si O Si Si Si O O Si Si O Si Si Si O O O Si Si O Si O O Si O O O O O Si O Si O O O O Si O Si O Si O O O O O O O O O O O O O O O Hf Hf O O O O O Hf Hf Hf Hf O O O O O O O Hf O Hf Hf O Hf O Hf Hf O O O O O Hf O O O O O O Hf O O O Hf O O Hf Hf O Hf O O Hf O Hf Hf O Hf O O O O O O Hf Hf Sn O Sn O O Mg Sn O Sn O O O O O O Sn O O Sn Mg O O", "tags": "1101111100111111100001001000011101100010000010000010101010100010111001111112221212212121112122112122222122211121121221121211111222122122111222111111111111111111111111", "positions_angstrom": [[0.398, 3.491, 14.013], [3.758, 6.02, 13.235], [5.498, 1.942, 7.766], [5.632, 8.097, 11.95], [6.824, 0.714, 13.7], [3.301, 6.931, 10.515], [2.238, 6.457, 9.373], [9.129, 9.72, 15.388], [8.62, 5.064, 6.667], [3.021, 6.167, 7.973], [3.59, 0.851, 12.595], [9.009, 3.8, 10.96], [5.778, 9.182, 10.76], [7.201, 1.059, 12.174], [1.847, 3.992, 14.562], [5.862, 4.083, 15.222], [6.388, 2.362, 11.671], [2.45, 4.68, 5.764], [6.457, 4.384, 7.996], [3.416, 8.642, 6.228], [3.221, 0.674, 7.406], [8.262, 5.778, 9.25], [1.993, 8.897, 7.024], [6.089, 3.212, 6.944], [4.549, 3.148, 15.482], [8.752, 9.887, 7.289], [2.376, 6.126, 6.458], [6.188, 8.374, 7.779], [5.011, 3.895, 5.941], [3.621, 1.693, 9.874], [10.09, 6.204, 13.048], [3.371, 0.542, 10.971], [9.232, 0.253, 5.989], [8.277, 5.222, 10.768], [9.787, 2.489, 11.439], [0.744, 7.982, 7.55], [3.233, 3.182, 7.759], [9.786, 8.64, 7.461], [1.048, 7.522, 9.079], [7.53, 5.58, 7.783], [8.826, 3.444, 6.568], [0.48, 1.343, 7.607], [0.002, 1.269, 6.047], [3.533, 9.895, 5.197], [1.686, 5.054, 10.068], [3.462, 3.5, 6.16], [7.404, 2.807, 6.096], [4.726, 8.61, 7.161], [8.807, 0.345, 8.608], [3.287, 2.171, 5.253], [4.34, 3.906, 11.596], [3.953, 1.818, 8.308], [1.132, 0.545, 13.973], [2.821, 0.724, 5.8], [10.118, 2.634, 15.154], [9.991, 2.781, 5.64], [6.855, 10.322, 11.191], [9.069, 2.975, 8.11], [5.886, 3.854, 12.059], [6.768, 6.92, 7.36], [9.789, 1.638, 8.667], [0.836, 6.633, 6.62], [2.182, 10.474, 12.909], [7.237, 9.408, 7.115], [4.331, 9.849, 10.488], [10.426, 1.842, 10.12], [0.458, 2.896, 12.511], [3.229, 7.18, 5.547], [1.272, 0.677, 5.286], [9.142, 6.227, 11.75], [6.172, 4.103, 13.638], [6.239, 8.493, 9.384], [3.831, 6.137, 19.862], [8.795, 6.234, 19.9], [9.92, 7.469, 14.0], [10.108, 6.168, 23.55], [2.051, 6.174, 23.59], [7.619, 4.425, 21.782], [4.766, 4.321, 19.337], [0.903, 0.918, 23.17], [9.38, 0.989, 17.709], [10.145, 4.417, 21.593], [2.052, 9.667, 23.59], [5.68, 5.601, 15.776], [4.852, 6.18, 23.531], [10.326, 1.112, 19.497], [3.483, 9.672, 22.055], [10.251, 4.251, 19.501], [2.395, 9.725, 17.782], [3.676, 9.72, 19.915], [4.854, 2.679, 23.533], [0.952, 2.736, 19.258], [10.145, 7.919, 21.594], [4.894, 7.924, 21.573], [0.96, 9.3, 16.341], [8.636, 6.292, 16.285], [8.736, 6.175, 22.078], [7.015, 0.76, 16.76], [8.735, 2.675, 22.077], [0.903, 7.92, 23.172], [7.621, 7.927, 21.782], [6.144, 0.928, 23.165], [4.853, 9.677, 23.529], [0.178, 0.666, 15.732], [0.904, 4.419, 23.172], [2.365, 0.92, 21.772], [4.893, 4.423, 21.577], [7.015, 1.155, 19.21], [7.032, 8.651, 16.753], [3.576, 7.333, 15.294], [6.145, 4.426, 23.165], [8.903, 2.682, 19.961], [9.04, 9.729, 19.942], [7.293, 6.177, 23.594], [3.938, 11.13, 17.756], [2.367, 4.423, 21.775], [10.108, 9.676, 23.549], [3.504, 2.524, 17.004], [5.327, 2.652, 18.035], [2.055, 2.669, 23.589], [1.055, 6.34, 16.218], [6.145, 7.927, 23.162], [4.106, 8.463, 17.552], [5.986, 6.786, 18.268], [4.73, 8.006, 19.442], [7.801, 9.908, 18.261], [2.614, 8.966, 13.337], [3.484, 2.672, 22.058], [7.296, 2.679, 23.6], [7.617, 0.929, 21.783], [7.877, 6.017, 18.166], [7.293, 9.678, 23.595], [3.483, 6.174, 22.057], [5.039, 0.866, 19.436], [2.364, 7.922, 21.77], [8.735, 9.678, 22.076], [1.017, 10.04, 19.245], [5.664, 8.699, 14.676], [9.827, 4.798, 13.946], [4.892, 0.925, 21.576], [10.113, 2.669, 23.546], [10.143, 0.916, 21.59], [10.615, 8.001, 19.502], [7.473, 2.632, 17.922], [2.245, 5.968, 14.672], [1.831, 10.52, 11.278], [7.141, 10.042, 15.204], [1.23, 6.042, 12.815], [1.782, 1.281, 16.762], [8.983, 4.402, 15.765], [10.006, 7.808, 15.976], [9.342, 8.13, 17.946], [2.953, 5.267, 11.568], [9.07, 4.199, 17.801], [3.908, 2.608, 20.0], [6.763, 4.407, 18.89], [7.2, 3.524, 16.008], [6.758, 4.999, 11.289], [0.728, 5.955, 19.334], [4.299, 7.992, 13.363], [8.788, 1.425, 12.131], [6.184, 9.388, 19.346], [5.381, 7.483, 16.343], [2.22, 6.066, 18.1], [3.295, 4.379, 17.837], [1.898, 7.921, 18.571]]}, "run_times": ["melt and quench of 2 cells with the learned potential PET-MAD, 64 runs (166 atoms): 2,126 to 6,181 s each on 4 vCPUs (AMD EPYC, Intel Xeon).", "r²SCAN relaxation, 127 runs (166 atoms): 137 to 1,280 s each on 16 vCPUs (AMD EPYC, Intel Xeon).", "HSE06 single point, 4 runs (166 atoms): 487 to 764 s each on 16 vCPUs (AMD EPYC, Intel Xeon)."]}